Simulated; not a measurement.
{"formula": "Rb3MnO3", "space_group": "P2_1/c", "property": "phonon spectrum", "method": {"name": "harmonic phonons by finite displacements in r²SCAN+U", "program": "The DFT code for the forces and phonopy 4.13 for the interpolation, with our own scripts for the force constants and sums", "known_error": "In our tests of r²SCAN on magnetic insulators, mostly with a U, the highest optical frequency at Γ, without any longitudinal shift, was typically 1% from the measured one and at worst 35% (17 crystals), and the entropy, which lacks the spins' part, up to 22% too low (4)."}, "notes": ["The force constants are from frozen waves at 8 distinct wavevectors, on a superlattice that is at least 13 Å across.", "The LO–TO splitting is from Born charges and ε∞ found by perturbation theory with PBEsol+U, on the crystal as relaxed in PBEsol+U, with a U of 3.9 eV on Mn, so the longitudinal modes and the highest frequency are less sure than the rest.", "The optical frequencies at Γ are without the shift of the longitudinal modes.", "The sums over the modes are given whether or not the crystal survives to each temperature, and leave out anharmonicity, thermal expansion and the spins' part.", "An instability between the calculated wavevectors could be missed, as could a weak one to a uniform strain.", "The Debye temperature is that of a Debye spectrum with the same mean frequency, and can lie far from the usual one, which rests on the sound waves.", "The dispersion's lines are in the reciprocal axes of the conventional cell, and run from Γ up to the wave that doubles the primitive cell. A point with * is interpolated, which is least sure for the lowest branches, and can make a real mode imaginary. At ζ = 0 the longitudinal modes have their shift for that direction.", "Wavevectors q are in the reciprocal axes of the conventional cell.", "The remaining notes are on the crystal's structure and ground state.", "In our tests on oxides, the gap in r²SCAN with a U missed measured ones by 0.5 eV on average, and was about as often too wide as too narrow.", "r²SCAN+U can choose the wrong magnetic order, or give one to a crystal that really has none."], "values": {"has_imaginary_modes": false, "highest_frequency_cm-1": 630, "optical_frequencies_at_gamma_cm-1": [40, 44, 49, 50, 54, 54, 60, 61, 67, 67, 71, 76, 76, 78, 78, 82, 84, 84, 85, 90, 93, 93, 94, 97, 101, 108, 109, 112, 114, 115, 120, 126, 129, 133, 133, 133, 135, 139, 140, 150, 153, 153, 156, 178, 180, 182, 189, 209, 209, 212, 214, 219, 223, 252, 254, 261, 267, 283, 285, 301, 309, 315, 321, 347, 357, 402, 403, 471, 473, 481, 483, 512, 515, 538, 539, 555, 582, 584, 617, 622, 626], "highest_longitudinal_frequency_at_gamma_cm-1": 627, "frequencies_at_zone_boundary_cm-1": {"q = (0, 1/2, 0)": [24, 24, 28, 28, 47, 47, 51, 51, 55, 55, 66, 66, 67, 67, 73, 73, 80, 80, 82, 82, 85, 85, 93, 93, 94, 94, 102, 102, 106, 106, 110, 110, 117, 117, 126, 126, 134, 134, 134, 134, 140, 140, 151, 151, 174, 174, 179, 179, 189, 189, 209, 209, 214, 214, 222, 222, 253, 253, 266, 266, 282, 282, 306, 306, 319, 319, 352, 352, 403, 403, 472, 472, 482, 482, 514, 514, 538, 538, 582, 582, 618, 618, 630, 630], "q = (1/2, 0, 0)": [40, 44, 45, 45, 51, 52, 57, 60, 62, 66, 66, 68, 70, 71, 77, 77, 79, 83, 83, 84, 84, 91, 92, 92, 93, 97, 97, 100, 105, 110, 110, 110, 112, 114, 115, 123, 128, 136, 136, 136, 141, 143, 150, 153, 155, 165, 172, 180, 183, 195, 198, 202, 208, 211, 234, 239, 245, 248, 256, 271, 291, 293, 299, 306, 327, 333, 338, 344, 403, 403, 469, 472, 493, 515, 515, 546, 546, 552, 569, 584, 589, 602, 614, 614], "q = (1/2, 1/2, 0)": [40, 40, 42, 42, 53, 53, 57, 57, 62, 62, 66, 66, 78, 78, 78, 78, 80, 80, 85, 85, 89, 89, 94, 94, 95, 95, 99, 99, 102, 102, 111, 111, 112, 112, 116, 116, 129, 129, 138, 138, 143, 143, 151, 151, 159, 159, 178, 178, 189, 189, 201, 201, 210, 210, 236, 236, 246, 246, 266, 266, 288, 288, 305, 305, 328, 328, 342, 342, 403, 403, 471, 471, 507, 507, 517, 517, 561, 561, 574, 574, 596, 596, 615, 615], "q = (0, 1/2, 1/2)": [42, 42, 46, 46, 51, 51, 55, 55, 64, 64, 71, 71, 75, 75, 76, 76, 80, 80, 83, 83, 87, 87, 89, 89, 97, 97, 97, 97, 107, 107, 114, 114, 114, 114, 117, 117, 133, 133, 141, 141, 142, 142, 148, 148, 157, 157, 173, 173, 187, 187, 205, 205, 211, 211, 233, 233, 246, 246, 264, 264, 292, 292, 308, 308, 328, 328, 334, 334, 402, 402, 469, 469, 515, 515, 517, 517, 568, 568, 569, 569, 592, 592, 617, 617], "q = (0, 0, 1/2)": [43, 43, 45, 45, 52, 52, 62, 62, 65, 65, 68, 68, 72, 72, 75, 75, 78, 78, 81, 81, 84, 84, 89, 89, 92, 92, 105, 105, 108, 108, 110, 110, 114, 114, 123, 123, 131, 131, 141, 141, 145, 145, 147, 147, 156, 156, 172, 172, 187, 187, 205, 205, 211, 211, 233, 233, 245, 245, 265, 265, 291, 291, 309, 309, 328, 328, 335, 335, 402, 402, 469, 469, 512, 512, 531, 531, 549, 549, 579, 579, 590, 590, 617, 617], "q = (1/2, 1/2, 1/2)": [43, 43, 48, 48, 57, 57, 59, 59, 63, 63, 68, 68, 72, 72, 79, 79, 79, 79, 82, 82, 85, 85, 87, 87, 91, 91, 98, 98, 100, 100, 110, 110, 112, 112, 131, 131, 133, 133, 138, 138, 138, 138, 147, 147, 153, 153, 178, 178, 194, 194, 195, 195, 214, 214, 233, 233, 265, 265, 267, 267, 278, 278, 309, 309, 320, 320, 340, 340, 400, 400, 476, 476, 498, 498, 527, 527, 547, 547, 572, 572, 586, 586, 622, 622], "q = (1/2, 0, 1/2)": [45, 45, 50, 50, 55, 55, 61, 61, 65, 65, 68, 68, 71, 71, 77, 77, 79, 79, 82, 82, 85, 85, 85, 85, 86, 86, 99, 99, 104, 104, 107, 107, 114, 114, 130, 130, 131, 131, 134, 134, 146, 146, 146, 146, 156, 156, 177, 177, 193, 193, 196, 196, 214, 214, 232, 232, 261, 261, 273, 273, 278, 278, 312, 312, 319, 319, 340, 340, 400, 400, 483, 483, 492, 492, 528, 528, 546, 546, 571, 571, 586, 586, 622, 622]}, "dispersion_cm-1": {"(ζ, 0, 0)": {"ζ = 0": [0, 0, 0, 40, 44, 49, 50, 53, 54, 60, 63, 67, 67, 71, 76, 76, 78, 78, 82, 84, 84, 85, 90, 93, 93, 94, 98, 101, 108, 109, 112, 114, 115, 121, 126, 132, 133, 133, 133, 139, 140, 150, 153, 153, 155, 160, 178, 180, 182, 191, 209, 210, 212, 214, 219, 223, 254, 261, 263, 267, 283, 285, 301, 309, 321, 321, 347, 357, 402, 403, 472, 473, 483, 512, 515, 538, 539, 544, 555, 584, 591, 617, 622, 627], "ζ = 1/4*": [24, 27, 43, 44, 49, 52, 54, 55, 58, 59, 64, 67, 71, 72, 73, 75, 78, 78, 83, 83, 87, 88, 88, 90, 93, 96, 99, 106, 107, 109, 110, 111, 112, 118, 119, 125, 134, 134, 136, 140, 142, 145, 152, 153, 153, 162, 175, 180, 186, 189, 205, 206, 208, 214, 226, 230, 252, 256, 258, 269, 287, 288, 302, 308, 323, 325, 345, 351, 403, 403, 470, 473, 488, 514, 515, 542, 544, 551, 554, 586, 592, 613, 616, 619], "ζ = 1/2": [40, 44, 45, 45, 51, 52, 57, 60, 62, 66, 66, 68, 70, 71, 77, 77, 79, 83, 83, 84, 84, 91, 92, 92, 93, 97, 97, 100, 105, 110, 110, 110, 112, 114, 115, 123, 128, 136, 136, 136, 141, 143, 150, 153, 155, 165, 172, 180, 183, 195, 198, 202, 208, 211, 234, 239, 245, 248, 256, 271, 291, 293, 299, 306, 327, 333, 338, 344, 403, 403, 469, 472, 493, 515, 515, 546, 546, 552, 569, 584, 589, 602, 614, 614]}, "(0, ζ, 0)": {"ζ = 0": [0, 0, 0, 40, 44, 49, 50, 53, 54, 60, 61, 67, 68, 71, 76, 76, 78, 79, 82, 84, 84, 85, 90, 93, 93, 97, 97, 101, 108, 109, 112, 114, 115, 120, 126, 129, 133, 133, 133, 135, 139, 140, 150, 153, 156, 178, 179, 182, 189, 193, 209, 209, 212, 214, 219, 223, 252, 254, 261, 267, 283, 285, 302, 309, 315, 324, 347, 357, 402, 403, 471, 473, 481, 483, 512, 515, 538, 539, 581, 582, 617, 622, 625, 626], "ζ = 1/4*": [13, 15, 26, 36, 40, 49, 50, 53, 54, 60, 63, 67, 68, 71, 73, 76, 78, 80, 81, 83, 85, 85, 90, 93, 94, 96, 99, 103, 107, 108, 111, 112, 115, 119, 126, 127, 133, 133, 134, 137, 137, 141, 150, 152, 163, 178, 178, 182, 189, 191, 209, 209, 213, 214, 220, 223, 252, 254, 263, 268, 282, 284, 304, 308, 316, 322, 349, 356, 402, 403, 471, 473, 481, 483, 513, 515, 538, 539, 581, 582, 617, 620, 627, 629], "ζ = 1/2": [24, 24, 28, 28, 47, 47, 51, 51, 55, 55, 66, 66, 67, 67, 73, 73, 80, 80, 82, 82, 85, 85, 93, 93, 94, 94, 102, 102, 106, 106, 110, 110, 117, 117, 126, 126, 134, 134, 134, 134, 140, 140, 151, 151, 174, 174, 179, 179, 189, 189, 209, 209, 214, 214, 222, 222, 253, 253, 266, 266, 282, 282, 306, 306, 319, 319, 352, 352, 403, 403, 472, 472, 482, 482, 514, 514, 538, 538, 582, 582, 618, 618, 630, 630]}, "(0, 0, ζ)": {"ζ = 0": [0, 0, 0, 40, 44, 49, 52, 53, 54, 60, 62, 67, 67, 71, 76, 76, 78, 78, 82, 84, 85, 86, 90, 93, 93, 94, 98, 101, 108, 109, 112, 114, 115, 120, 126, 133, 133, 133, 134, 139, 140, 150, 153, 153, 153, 163, 178, 180, 182, 189, 209, 209, 212, 214, 219, 223, 254, 261, 263, 267, 283, 285, 301, 314, 316, 321, 347, 357, 402, 403, 471, 473, 483, 512, 515, 538, 539, 546, 555, 584, 594, 617, 622, 626], "ζ = 1/4*": [24, 26, 45, 48, 48, 52, 52, 57, 60, 62, 66, 66, 68, 70, 74, 75, 78, 78, 80, 83, 85, 86, 88, 90, 95, 98, 99, 101, 107, 110, 110, 111, 119, 119, 122, 123, 132, 133, 137, 140, 144, 147, 148, 154, 156, 157, 174, 178, 182, 189, 205, 208, 210, 214, 226, 228, 248, 256, 264, 266, 287, 288, 306, 313, 319, 322, 344, 347, 402, 402, 470, 471, 499, 513, 518, 539, 546, 551, 554, 585, 593, 609, 618, 620], "ζ = 1/2": [43, 43, 45, 45, 52, 52, 62, 62, 65, 65, 68, 68, 72, 72, 75, 75, 78, 78, 81, 81, 84, 84, 89, 89, 92, 92, 105, 105, 108, 108, 110, 110, 114, 114, 123, 123, 131, 131, 141, 141, 145, 145, 147, 147, 156, 156, 172, 172, 187, 187, 205, 205, 211, 211, 233, 233, 245, 245, 265, 265, 291, 291, 309, 309, 328, 328, 335, 335, 402, 402, 469, 469, 512, 512, 531, 531, 549, 549, 579, 579, 590, 590, 617, 617]}}, "density_of_states": {"bin_width_cm-1": 40, "percent_of_modes": [2, 19, 20, 13, 6, 7, 5, 5, 4, 0, 2, 2, 4, 4, 4, 3]}, "mean_frequency_cm-1": 219, "mean_frequency_by_element_cm-1": {"Rb": 90, "Mn": 261, "O": 334}, "debye_temperature_of_the_mean_frequency_K": 420, "widest_gap_cm-1": 65, "branch_groups": [{"branches": 68, "range_cm-1": [0, 357], "kinetic_energy_percent": {"Rb": 53, "O": 34, "Mn": 13}}, {"branches": 2, "range_cm-1": [398, 404], "kinetic_energy_percent": {"O": 96}}, {"branches": 14, "range_cm-1": [469, 630], "kinetic_energy_percent": {"O": 80, "Mn": 20}}], "zero_point_energy_meV_per_atom": 40.7, "vibrational_free_energy_meV_per_atom": {"50 K": 40, "100 K": 35, "200 K": 16, "298 K": -14, "600 K": -144, "1000 K": -375}, "vibrational_entropy_J_per_K_mol_atoms": {"50 K": 4.8, "100 K": 12.6, "200 K": 24.4, "298 K": 32.8, "600 K": 49.0, "1000 K": 61.5}, "isochoric_heat_capacity_J_per_K_mol_atoms": {"50 K": 8.2, "100 K": 14.3, "200 K": 19.7, "298 K": 22.0, "600 K": 24.1, "1000 K": 24.6}, "isochoric_specific_heat_at_298_K_J_per_g_K": 0.428, "mean_on_site_force_constant_N_per_m": {"Rb": 47, "Mn": 314, "O": 131}, "rms_displacement_along_one_axis_at_298_K_Å": {"Rb": 0.132, "Mn": 0.098, "O": 0.123}, "rms_displacement_along_one_axis_at_0_K_Å": {"Rb": 0.051, "Mn": 0.044, "O": 0.067}, "rms_displacement_by_axis_at_298_K_Å": {"Rb": {"a": 0.132, "b": 0.134, "c": 0.13}, "Mn": {"a": 0.101, "b": 0.096, "c": 0.099}, "O": {"a": 0.129, "b": 0.118, "c": 0.125}}}, "structure": {"cell": {"a": 6.911, "b": 11.839, "c": 7.042, "beta": 98.7}, "sites": [["Rb", "4e", 0.0083, 0.2251, 0.0717], ["Rb", "4e", 0.3432, 0.512, 0.6436], ["Rb", "4e", 0.469, 0.2094, 0.4967], ["Mn", "4e", 0.156, 0.5035, 0.1552], ["O", "4e", 0.1031, 0.0713, 0.4062], ["O", "4e", 0.2693, 0.1164, 0.802], ["O", "4e", 0.2998, 0.6246, 0.2711]], "relaxed_in": "r²SCAN+U (U = 1.7 eV on Mn)", "starting_structure": "a calculated one from the Materials Project"}, "ground_state": {"method": "r²SCAN+U", "program": "dft", "energy_above_hull_meV_per_atom": 0, "magnetic_order": "antiferromagnetic"}, "notes_on_the_results": {"notes": ["The zone's boundary is listed only where a wave doubles the cell. The softest mode there has 76% of its kinetic energy on Rb, 12% on O and 12% on Mn. Rb moves furthest.", "The forces are those of its calculated antiferromagnetic order at 0 K."]}, "run_times": {"this_property": ["r²SCAN+U single point, 190 runs (spin-polarised): from 34 s (28 atoms, 64 k-points) to 6.9 min (56 atoms, 32 k-points) on 16 vCPUs, summing to 8.0 h.", "PBEsol+U single point, 2 runs (28 atoms, 18 k-points, spin-polarised): 43 to 53 s each on 4 vCPUs (Intel Xeon).", "PBEsol+U single point (28 atoms, 64 k-points, spin-polarised): 78 s on 16 vCPUs (Intel Xeon).", "PBEsol+U search for the lowest filling of the orbitals (28 atoms, 6 k-points, spin-polarised, light settings): 34 s on 4 vCPUs (Intel Xeon).", "PBEsol+U relaxation (28 atoms, 18 k-points, spin-polarised, 5 steps): 15 s on 16 vCPUs (AMD EPYC).", "PBEsol+U single point with band energies, 2 runs (28 atoms, 64 k-points, spin-polarised): 80 s (bands at 60 k-points) and 92 s (bands at 29 k-points) on 16 vCPUs (Intel Xeon).", "PBEsol+U DFPT permittivity and Born charges with their ground state (28 atoms, 36 k-points, further k-points of its own for the field's response, spin-polarised): 2.4 min on 16 vCPUs (Intel Xeon).", "phonopy, phonon spectrum and thermal properties from given force constants (28 atoms): 5 s on 4 vCPUs (AMD EPYC).", "phonopy, phonon density of states from given force constants (28 atoms): 2 s on 4 vCPUs (AMD EPYC).", "phonopy, phonon dispersion from given force constants (28 atoms): 2 s on 4 vCPUs (AMD EPYC).", "Together these used 129 vCPU-hours."]}}